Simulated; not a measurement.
{"formula": "Sr5O(AsO4)3", "space_group": "P6_3/m", "property": "dielectric response", "method": {"name": "r²SCAN finite displacements for the vibrations and the Born charges, by forces and Berry phases, and HSE06 perturbation theory for the electronic permittivity, at 0 K, in its magnetic order", "program": "dft", "known_error": "In our tests of this method on magnetic insulators in which HSE06 gave a value, most of them with a U, the electronic permittivity was typically 5% from the measured one (12 crystals, whose mean errors reached 10%), and the static one typically 7% (15, many measured at room temperature, whose mean errors reached 21%)."}, "notes": ["Perturbation theory here doesn't take r²SCAN with spin, so the electronic permittivity is HSE06's, on the same structure.", "The indices and the reflectance, at normal incidence, hold well below the gap and above the vibrations, and the polarisability is by Clausius and Mossotti's relation. A single permittivity is a mean over directions, and the single index and the reflectance follow from the mean electronic permittivity. The principal indices are listed lowest first, and the birefringence is their spread.", "Tensors have x along a and y in the plane of a and b, and a Born tensor is that of the atom at its site's listed position, with a row for each direction of the field. An element's sites are numbered in the structure's order.", "The listed frequencies are harmonic, at Γ and transverse, with each degenerate set given once. Stability away from Γ wasn't calculated.", "The remaining notes are on the crystal's structure and ground state.", "Where the moments lie on non-metals, the gap in r²SCAN can be far narrower than a hybrid functional's.", "r²SCAN can choose the wrong magnetic order, or give one to a crystal that really has none."], "values": {"static_permittivity": 9.39, "electronic_permittivity": 2.8, "ionic_permittivity": 6.59, "refractive_index": 1.67, "principal_refractive_indices": [1.662, 1.678, 1.678], "birefringence": 0.016, "reflectance_below_the_gap": 0.063, "electronic_polarisability_Å3_per_formula_unit": 29.1, "static_permittivity_tensor": [[10.1, 0, 0], [0, 10.1, 0], [0, 0, 8.05]], "electronic_permittivity_tensor": [[2.81, 0, 0], [0, 2.81, 0], [0, 0, 2.76]], "born_charges_e": [{"site": "Sr1", "mean": 2.49, "tensor": [[2.43, -0.11, 0], [0.11, 2.43, 0], [0, 0, 2.6]]}, {"site": "Sr2", "mean": 2.49, "tensor": [[2.57, 0.08, 0], [0.02, 2.36, 0], [0, 0, 2.53]]}, {"site": "As", "mean": 3.2, "tensor": [[3.37, -0.15, 0], [-0.27, 3.15, 0], [0, 0, 3.08]]}, {"site": "O1", "mean": -1.15, "tensor": [[-1.38, 0.05, 0], [-0.05, -1.38, 0], [0, 0, -0.69]]}, {"site": "O2", "mean": -1.8, "tensor": [[-2.45, -0.36, 0], [-0.38, -1.49, 0], [0, 0, -1.47]]}, {"site": "O3", "mean": -1.73, "tensor": [[-2.1, 0.3, 0], [0.28, -1.73, 0], [0, 0, -1.35]]}, {"site": "O4", "mean": -1.72, "tensor": [[-1.59, 0.06, 0.22], [0.11, -1.41, -0.26], [0.24, -0.25, -2.14]]}], "infrared_active_frequencies_cm-1": [70, 75, 121, 131, 147, 148, 169, 184, 217, 241, 302, 370, 381, 383, 389, 426, 803, 811, 827, 845], "permittivity_that_each_adds": [0.98, 0.43, 0.1, 0.98, 0.0, 1.44, 0.35, 0.72, 0.1, 0.04, 0.31, 0.03, 0.15, 0.19, 0.19, 0.2, 0.2, 0.13, 0.02, 0.03], "other_optical_frequencies_cm-1": [28, 41, 69, 82, 84, 88, 95, 102, 104, 104, 120, 121, 123, 126, 136, 142, 142, 151, 153, 162, 166, 167, 170, 171, 176, 191, 195, 196, 203, 204, 204, 232, 234, 237, 302, 330, 334, 338, 352, 355, 373, 388, 391, 405, 414, 419, 437, 447, 451, 451, 806, 808, 811, 814, 815, 820, 826, 831, 834, 837, 843, 871], "highest_polar_longitudinal_frequency_cm-1": 875}, "structure": {"cell": {"a": 10.063, "c": 7.419}, "sites": [["Sr", "4f", "1/3", "2/3", 0.001], ["Sr", "6h", 0.0101, 0.2562, 0.25], ["As", "6h", 0.4, 0.3672, 0.25], ["O", "2a", 0, 0, 0.25], ["O", "6h", 0.1595, 0.6746, 0.25], ["O", "6h", 0.5327, 0.1272, 0.25], ["O", "12i", 0.0934, 0.3454, 0.5668]], "relaxed_in": "r²SCAN", "starting_structure": "a calculated one from the Alexandria database"}, "ground_state": {"method": "r²SCAN", "program": "dft", "energy_above_hull_meV_per_atom": 21, "magnetic_order": "antiferromagnetic"}, "notes_on_the_results": {"notes": ["Of the 6.59 that the ions add to the mean permittivity, 1.44 comes from the vibration at 148 cm⁻¹ (kinetic energy 71% Sr, 18% O and 11% As), 0.98 from that at 70 cm⁻¹ (58% Sr, 30% O and 12% As) and 0.98 from that at 131 cm⁻¹ (58% Sr, 22% O and 20% As). The polar vibrations' mean frequency, weighted by what each adds and taken over inverse squares, is 121 cm⁻¹.", "The lowest optical vibration's kinetic energy is 49% O and 43% Sr, and the highest one's 78% O and 21% As.", "The structure's symmetry forbids piezoelectricity.", "For comparison, the crystal was relaxed again and calculated wholly in PBEsol. Its volume there is 1.4% smaller. Its gap on the k-mesh is then 0.64 eV. That gives a mean electronic permittivity of 3.39 and a static one of 10.7, with the lowest vibration at 5 cm⁻¹. That relaxation, and any run in PBEsol with phonons or Berry phases, count in this record's times, but not in its values."]}, "run_times": {"this_property": ["r²SCAN finite-difference Γ-point phonons with their ground state (42 atoms, 36 k-points, spin-polarised): 62 min on 16 vCPUs (Intel Xeon).", "r²SCAN single point with Berry-phase polarisation, 28 runs (42 atoms, 36 k-points, spin-polarised): 21 s to 3.9 min each on 16 vCPUs, summing to 33 min.", "HSE06 single point (42 atoms, 12 k-points, spin-polarised): 2.1 min on 16 vCPUs (Intel Xeon).", "HSE06 DFPT permittivity and Born charges with their ground state (42 atoms, 12 k-points, further k-points of its own for the field's response, spin-polarised): 36 min on 32 vCPUs (Intel Xeon).", "PBEsol single point (42 atoms, 3×3×3 k-mesh, spin-polarised): 22 s on 4 vCPUs (AMD EPYC).", "PBEsol single point (42 atoms, 80 k-points, spin-polarised): 39 s on 16 vCPUs (Intel Xeon).", "PBEsol relaxation (42 atoms, 36 k-points, spin-polarised, 6 steps): 24 s on 16 vCPUs (AMD EPYC).", "PBEsol single point with band energies, 2 runs (42 atoms, 80 k-points, spin-polarised): 23 s (bands at 3 k-points) and 1.8 min (bands at 47 k-points) on 16 vCPUs.", "PBEsol DFPT Γ-point phonons, permittivity and Born charges with their ground state (42 atoms, 80 k-points, further k-points of its own for the field's response, spin-polarised): 25 min on 16 vCPUs (Intel Xeon).", "Together these used 53 vCPU-hours."]}}